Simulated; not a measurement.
{"formula": "Ca4Nb2O9", "space_group": "P2_1/c", "property": "point defect", "of": {"defect": "Cr on Nb's site", "site": ["Nb", "4e", 0.3301, 0.5082, 0.1621]}, "method": {"name": "r²SCAN supercell at one k-point, searched from several starting structures in PBEsol, corrected for its size, and set against HSE06's band edges", "program": "VASP 6.6.1, with our DFT code for the band edges and the permittivity, and pydefect 0.10.1 for the correction", "known_error": "Twenty-nine levels of Ti to Cu, nearly all in tetrahedral semiconductors, were 0.2 eV from measured ones on average, but both in gaps of over 3.5 eV were 0.8 too high; formation energies were 0.5 eV off for Schottky and Frenkel pairs, nearly all in halides, and a like calculation of neutral oxygen vacancies was 0.8 eV off."}, "notes": ["Only the nearest neighbours are listed, so longer bonds may be left out.", "The remaining notes are on the crystal's structure and ground state.", "In a wide-gap oxide of Ti, V, Nb, Ta, Mo or W, the gap in r²SCAN is typically 0 to 15% below the measured edge of absorption, by our tests."], "caution": "Some of these results are doubtful; see the notes after them.", "values": {"stable_charges": null, "transition_levels": null}, "structure": {"cell": {"a": 9.82, "b": 5.522, "c": 17.049, "beta": 123.98}, "sites": [["Ca", "2a", 0, 0, 0], ["Ca", "2d", 0.5, 0, 0.5], ["Ca", "4e", 0.0449, 0.0204, 0.3917], ["Ca", "4e", 0.2865, 0.5022, 0.7705], ["Ca", "4e", 0.3776, 0.0165, 0.0738], ["Nb", "4e", 0.1768, 0.5103, 0.3371], ["Nb", "4e", 0.3301, 0.5082, 0.1621], ["O", "4e", 0.0474, 0.7005, 0.7502], ["O", "4e", 0.1244, 0.616, 0.4246], ["O", "4e", 0.1714, 0.1699, 0.5515], ["O", "4e", 0.1995, 0.7019, 0.6291], ["O", "4e", 0.2232, 0.0926, 0.7342], ["O", "4e", 0.2636, 0.2096, 0.4026], ["O", "4e", 0.3798, 0.6778, 0.3989], ["O", "4e", 0.4435, 0.6183, 0.1066], ["O", "4e", 0.479, 0.2133, 0.2175]], "relaxed_in": "r²SCAN", "starting_structure": "a calculated one from the Materials Project"}, "ground_state": {"method": "r²SCAN", "program": "our DFT code", "energy_above_hull_meV_per_atom": 0, "magnetic_order": "none"}, "notes_on_the_results": {"notes": ["Charges from +1 to −3 were calculated, in a supercell of 120 atoms whose images lie 11.0 Å apart. There, at one mean-value k-point, away from Γ, VASP relaxed 29 defect structures with PBEsol, and then, with r²SCAN, the best at each charge that the defect held. A relaxation stops, often at its first step in the second functional, once it is predicted to gain under 4 meV more in the first or 8 meV in the second, and that gain is counted. One that runs out of steps may have up to 50 meV left. The size correction (after Kumagai and Oba) uses a static permittivity of 21 to 51 by axis. Of two sites it is on the one that is lowest at a charge of +1, by 0.06 eV in PBEsol. Its other charges were started only there, and on another site its levels may differ.", "The band edges are HSE06's, by our DFT code, 4.9 eV apart. Aligned by the mean electrostatic potential, HSE06's valence-band top lies 0.73 eV below r²SCAN's, and its conduction-band bottom 0.36 eV above r²SCAN's, whose gap is 3.86 eV with the supercell's settings. Unless it is said below, a deep level stays put while those edges move, so its depth changes by that edge's shift.", "The defect's levels aren't settled, since at a charge of −3 a run didn't finish or didn't settle.", "The study goes on without counting those runs of the defect, so none of the numbers below is settled. That leaves no calculated state at a charge of −3, though one there may be stable. It may lie far lower, so any formation energy below may be far too high, and any charge beyond those that were calculated is a guess. As the Fermi level rises through the gap, the defect's charge goes from +1 to 0, then −1, then −2. (+1/0) lies 1.84 eV above the valence-band top and 3.11 eV below the conduction-band bottom. (0/−1) lies 2.35 eV above the valence-band top and 2.60 eV below the conduction-band bottom. (−1/−2) lies 3.01 eV above the valence-band top and 1.93 eV below the conduction-band bottom. A missing state could only deepen the donor level.", "At a charge of +1, it has 5 O at 1.69 to 1.94 Å, where Nb had 6 O at 1.92 to 2.17 Å (of which 1 O is now 2.44 Å away). At a charge of 0, with one unpaired electron and 81% of the atoms' spin on one Cr, it has 6 O at 1.77 to 2.26 Å, where Nb had 6 O at 1.92 to 2.17 Å. At a charge of −1, with two unpaired electrons and 93% of the atoms' spin on one Cr, it has 6 O at 1.81 to 2.12 Å, where Nb had 6 O at 1.92 to 2.17 Å. At a charge of −2, with three unpaired electrons and 95% of the atoms' spin on one Cr, it has 6 O at 1.92 to 2.11 Å, where Nb had 6 O at 1.92 to 2.17 Å.", "Formation energy, not settled: 0.19 eV with the Fermi level in mid-gap (−1.52 eV at the valence-band top and −4.22 eV at the conduction-band bottom), under the conditions of growth that favour the defect most, with chemical potentials, counted from the elements at 0 K, of −4.16 eV for Cr and −7.64 eV for Nb, in equilibrium with solid CaO from the Materials Project, solid CaCrO₄ from the Materials Project and solid Ca₂CrNbO₆ from our own calculations. Where the energy is below zero, the defect would form until it had moved the Fermi level.", "At a charge of 0 the defect can capture an electron from the conduction-band bottom, which frees 2.60 eV. Its luminescence isn't settled, since its levels aren't, so these numbers are only for information. The atoms then move, by 3.0 amu^½ Å in mass-weighted distance, and give 1.13 eV to phonons, so the emission peaks at 1.47 eV. Of that relaxation, 0.34 eV is the correction for the cell's size, mostly for the ions' polarisation beyond it. The motion and its forces are only those within the cell. By the forces that set off that motion, the phonons' mean energy is 72 meV, and so the Huang–Rhys factor is 16. That makes the band 0.67 eV wide at half its height in the cold, and 0.71 eV at 300 K. The two states' parabolas cross 0.48 eV up, which is the classical barrier to capture without light. Any error in HSE06's gap passes into these energies.", "At a charge of −1 and −3 at least one starting structure didn't settle, or rearranged the whole cell, and is left out. Where Cr has a partly filled d or f shell, its levels are less sure, since r²SCAN misplaces such a shell."]}, "run_times": {"this_property": ["Our DFT code, r²SCAN single point (60 atoms, 16 k-points): 16 s on 16 vCPUs (AMD EPYC).", "Our DFT code, HSE06 single point with band energies (60 atoms, 8 k-points, bands at 4 k-points): 5.8 min on 32 vCPUs (AMD EPYC).", "Our DFT code, r²SCAN single point with band energies (60 atoms, 30 k-points, bands at 4 k-points): 19 s on 16 vCPUs (AMD EPYC).", "Our DFT code, r²SCAN DFPT Γ-point phonons, permittivity and Born charges with their ground state (60 atoms, 16 k-points, further k-points of its own for the field's response): 6.7 min on 16 vCPUs (AMD EPYC).", "pydefect, finite-size charge corrections, 24 runs: 2 to 4 s each on 4 vCPUs, summing to 69 s.", "Its runs, timed or not, include those on the perfect crystal, and any on an element, but not those behind its hull of competing phases."]}}